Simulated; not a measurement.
{"formula": "LuTaO4", "space_group": "P2_1/c", "property": "spin–orbit splittings at the band edges", "method": {"name": "r²SCAN with spin–orbit coupling", "program": "dft", "known_error": "In our tests on 11 semiconductors with no atom heavier than tellurium, r²SCAN's split-off energies were typically 5% under the measured ones (in Carrier and Wei, arXiv:cond-mat/0403409), while its gaps are usually too narrow, and its spin splittings have had only one test against measurement (Sakano et al., arXiv:1205.3005)."}, "notes": ["The bands, and so the gap, were made self-consistent with spin–orbit coupling, with no atom moved.", "The crystal has an inversion, which with time reversal keeps every level twofold, so no band's spins are split.", "r²SCAN puts lutetium's filled 4f level too high, so it may form the valence top here or mix into it, where a real crystal's doesn't.", "Coordinates of k are in the reciprocal axes of the conventional cell.", "The remaining notes are on the crystal's structure and ground state.", "In a wide-gap oxide of Ti, V, Nb, Ta, Mo or W, the gap in r²SCAN is typically 0 to 15% below the measured edge of absorption, by our tests.", "With spin–orbit coupling a gap in r²SCAN is usually too narrow, so it needn't be nearer the real one than the gap without."], "structure": {"cell": {"a": 7.481, "b": 5.239, "c": 7.486, "beta": 98.03}, "sites": [["Lu", "4e", 0.1474, 0.2227, 0.383], ["Ta", "4e", 0.3355, 0.731, 0.1816], ["O", "4e", 0.1066, 0.5199, 0.1744], ["O", "4e", 0.18, 0.0129, 0.1135], ["O", "4e", 0.3293, 0.619, 0.9339], ["O", "4e", 0.4306, 0.0991, 0.8107]], "relaxed_in": "r²SCAN", "starting_structure": "a guess, made by putting other elements into another crystal's structure, and relaxing or resizing it with learned potentials"}, "values": {"r²SCAN_gap_without_the_coupling_eV": 4.2, "r²SCAN_gap_with_the_coupling_eV": 4.06, "valence_top_at": "near k = (0.46, 0, 0)", "conduction_bottom_at": "near k = (0.38, 0.5, 0.04)", "valence_spin_splitting_meV": 0, "valence_spin_splitting_coefficient_α_eV_Å": 0, "conduction_spin_splitting_meV": 0, "conduction_spin_splitting_coefficient_α_eV_Å": 0}, "ground_state": {"method": "r²SCAN", "program": "dft", "energy_above_hull_meV_per_atom": 20, "magnetic_order": "none"}, "notes_on_the_results": {"notes": ["Without the coupling, neither edge is a threefold level that lies clear of the other bands, so no split-off energy is given.", "The remaining notes are on the crystal's structure and ground state.", "The crystal lies 20 meV per atom above another structure of this formula, one from the Materials Project in space group P2/c."]}, "run_times": {"this_property": ["r²SCAN+SOC single point with band energies (24 atoms, 32 k-points, with a search for the band edges over many further k-points): 25 s on 16 vCPUs (AMD EPYC)."]}}